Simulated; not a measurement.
{"formula": "CaAgIn", "space_group": "Pnma", "property": "plasma frequency and Fermi velocity", "method": {"name": "r²SCAN", "program": "The DFT code and BoltzTraP2 26.3.1", "known_error": "In our tests on 28 metals, its plasma frequencies missed the measured ones by 13% in the median and were mostly too high, most of all in the magnets Fe and FeSn, at 1.7 and 2.6 times the measured."}, "notes": ["BoltzTraP2 interpolated the bands from 315 irreducible k-points. The sums over the Fermi surface are at 300 K, without spin–orbit coupling. The plasma frequency is Drude's, unscreened. All electrons are taken to have one mean free path λ, which isn't calculated. Correlations that make electrons heavier are left out."], "structure": {"cell": {"a": 7.427, "b": 4.68, "c": 8.475}, "sites": [["Ca", "4c", 0.0242, 0.25, 0.1862], ["Ag", "4c", 0.2761, 0.25, 0.8781], ["In", "4c", 0.159, 0.25, 0.5609]], "relaxed_in": "r²SCAN", "starting_structure": "a calculated one from the Open Quantum Materials Database"}, "values": {"plasma_frequency_eV": 3.59, "rms_fermi_velocity_1e5_m_per_s": 5.77, "resistivity_times_mean_free_path_1e-16_ohm_m2": 23.2, "lowest_plasma_frequency_eV": 3.08, "highest_plasma_frequency_eV": 3.9, "resistivity_times_mean_free_path_along_best_axis_1e-16_ohm_m2": 19.2, "resistivity_times_mean_free_path_along_worst_axis_1e-16_ohm_m2": 34.2}, "ground_state": {"method": "r²SCAN", "program": "dft", "energy_above_hull_meV_per_atom": 0, "magnetic_order": "none"}, "notes_on_the_results": {"notes": ["The plasma frequency is 3.90 eV along b, 3.75 along c and 3.08 along a, with a root mean square of 3.59. On their own k-mesh, these sums have 0.36 states per eV and atom at the Fermi level.", "The resistivity times λ is 19.2 × 10⁻¹⁶ Ω m² along b, 20.8 along c and 34.2 along a, with a harmonic mean of 23.2."]}, "run_times": {"this_property": ["r²SCAN single point with band energies, 5 runs (12 atoms, 168 k-points): from 15 s (bands at 315 k-points) to 23 s (bands at 140 k-points) on 16 vCPUs, summing to 88 s.", "BoltzTraP2, band interpolation and Boltzmann transport, 3 runs (12 atoms): from 4 s (9 bands, 54 irreducible k-points) to 6 s (10 bands, 140 irreducible k-points) on 4 vCPUs (Intel Xeon), summing to 15 s.", "Together these used 24 vCPU-minutes."]}}